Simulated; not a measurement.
{"material": "amorphous In₀.₈Si₀.₂O₁.₆ on Si", "family": "amorphous insulators on silicon, germanium and other cubic channels", "design": {"channel": "Si", "host": "In", "guest": "Si", "share": 0.2, "nitrogen": 0}, "what": "one periodic stack of amorphous In₀.₈Si₀.₂O₁.₆ and Si(001), with two interfaces", "formula": "In40O96Si98", "method": "A stack is periodic, with two abrupt interfaces on Si(001), and has no native oxide, interlayer, hydrogen or fixed charge. The insulator has just enough extra anions to take the electrons of the faces' cut bonds. The insulator was melted and quenched between the faces by the learned potential PET-MAD, with every mass set to 25 u, under restraints that keep the channel whole, its back bonds free of anions, the anions apart and the film unpolarised. Then r²SCAN relaxed it for up to about eight steps at one k-point, with the channel's inner planes held, and lined up the two sides by the potentials at their atoms. The insulator's edges are medians over 6 cells of the glass alone, which PET-MAD quenched and r²SCAN relaxed. They are from PBE0 with 1/ε∞ of exact exchange, in one snapshot of PET-MAD's zero-point and 300 K vibrations. The channel's edges are HSE06's at r²SCAN's lattice, with the valence edge raised as spin–orbit coupling raises r²SCAN's. The code is our DFT code, but for the channel's lattice and spin–orbit shift and the glass's ε∞, which are VASP's.", "check_against_measurements": {"summary": "This method failed its check, against internal photoemission from one group on 12 channels and photoemission from seven groups on silicon. Between channels, a change in the insulator's conduction edge over the channel's valence edge was 0.68 eV off (root mean square), where 0.5 was allowed and predicting no change gives 0.70. A change of insulator was 0.69 eV off for electrons, against 0.64, and 0.87 for holes, against 0.92. Without silica, both were about twice as far off as predicting no change. Against internal photoemission, the conduction edges of insulators other than silica lay 0.5 eV too low on silicon, on average, and 0.5 eV too high on germanium. Barriers for holes were 0.7 eV too high on average, and Al₂O₃'s and HfO₂'s on silicon 0.9 to 2.3 eV too high. Nine of the alloy channels weren't compared, SiGe among them. The channel's gap, which the barrier for electrons subtracts, is unchecked, as are the density, the permittivity and the bonds.", "properties": {}}, "caveats": ["The potential feels no long-range field, and it sets where the ions near the interface end up, and so the interface's dipole. Melting eight pairs again in r²SCAN moved their mean barriers by up to 0.7 eV, and the standard errors leave that out.", "A stack has a gap if r²SCAN gives it over 0.3 eV at its one k-point. The others are averaged in, and the mean is unsound if they are the majority.", "By our own rule, a cell is partly crystallised if its cations' strongest Bragg peak is over half a perfect crystal's. Glassy ones have 0.15 to 0.4 of it, and some lie between.", "The hybrid's gaps of these glasses can miss those of real films by about 2 eV either way. Silica's is 9.9 eV against a measured 8.9 (Afanas'ev and Stesmans, 2000)."], "this_stack": {"electron_barrier_ev": -0.886, "hole_barrier_ev": 3.267, "r2scan_gap_at_one_k_point_ev": 0.498}, "mean_of_all_stacks": {"electron_barrier_ev": null, "hole_barrier_ev": null, "percent_with_a_gap": 20.0}, "partly_crystallised": false, "strongest_bragg_peak_of_the_cations": 0.226, "mean_atom_of_the_channel_faces": {"bonds_to_insulator_anions": 2.062, "bonds_to_insulator_cations": 0.0, "bonds_along_the_face": 0.0, "share_with_under_four_bonds": 0.0}, "largest_force_left_ev_angstrom": 0.615, "quench_ps": 14.7, "structure_from_learned_potential": {"lattice_angstrom": [[10.88, 0.0, 0.0], [0.0, 10.88, 0.0], [0.0, 0.0, 32.348]], "sites_fractional": [["Si", 0.9755, 0.9881, 0.4188], ["Si", 0.2716, 0.2884, 0.4241], ["Si", 0.0155, 0.5262, 0.4173], ["Si", 0.2204, 0.7294, 0.4225], ["Si", 0.5091, 0.0388, 0.4262], ["Si", 0.7279, 0.2388, 0.4193], ["Si", 0.4869, 0.4911, 0.4231], ["Si", 0.7576, 0.803, 0.4421], ["Si", 0.1305, 0.385, 0.378], ["Si", 0.3679, 0.1347, 0.3811], ["Si", 0.1186, 0.8734, 0.379], ["Si", 0.3718, 0.6293, 0.3811], ["Si", 0.6234, 0.3828, 0.3781], ["Si", 0.871, 0.1298, 0.3777], ["Si", 0.6225, 0.8776, 0.3859], ["Si", 0.8679, 0.637, 0.3793], ["Si", 0.0033, 0.2534, 0.3376], ["Si", 0.2489, 0.0009, 0.3386], ["Si", 0.9972, 0.7491, 0.336], ["Si", 0.2556, 0.5038, 0.3357], ["Si", 0.499, 0.2514, 0.337], ["Si", 0.7453, 0.9982, 0.338], ["Si", 0.502, 0.753, 0.3397], ["Si", 0.7532, 0.5048, 0.337], ["Si", 0.125, 0.125, 0.2943], ["Si", 0.375, 0.375, 0.2943], ["Si", 0.125, 0.625, 0.2943], ["Si", 0.375, 0.875, 0.2943], ["Si", 0.625, 0.125, 0.2943], ["Si", 0.875, 0.375, 0.2943], ["Si", 0.625, 0.625, 0.2943], ["Si", 0.875, 0.875, 0.2943], ["Si", 0.0, 0.0, 0.2522], ["Si", 0.25, 0.25, 0.2522], ["Si", 0.0, 0.5, 0.2522], ["Si", 0.25, 0.75, 0.2522], ["Si", 0.5, 0.0, 0.2522], ["Si", 0.75, 0.25, 0.2522], ["Si", 0.5, 0.5, 0.2522], ["Si", 0.75, 0.75, 0.2522], ["Si", 0.125, 0.375, 0.2102], ["Si", 0.375, 0.125, 0.2102], ["Si", 0.125, 0.875, 0.2102], ["Si", 0.375, 0.625, 0.2102], ["Si", 0.625, 0.375, 0.2102], ["Si", 0.875, 0.125, 0.2102], ["Si", 0.625, 0.875, 0.2102], ["Si", 0.875, 0.625, 0.2102], ["Si", 0.0, 0.25, 0.1682], ["Si", 0.25, 0.0, 0.1682], ["Si", 0.0, 0.75, 0.1682], ["Si", 0.25, 0.5, 0.1682], ["Si", 0.5, 0.25, 0.1682], ["Si", 0.75, 0.0, 0.1682], ["Si", 0.5, 0.75, 0.1682], ["Si", 0.75, 0.5, 0.1682], ["Si", 0.125, 0.125, 0.1261], ["Si", 0.375, 0.375, 0.1261], ["Si", 0.125, 0.625, 0.1261], ["Si", 0.375, 0.875, 0.1261], ["Si", 0.625, 0.125, 0.1261], ["Si", 0.875, 0.375, 0.1261], ["Si", 0.625, 0.625, 0.1261], ["Si", 0.875, 0.875, 0.1261], ["Si", 0.0034, 0.997, 0.0825], ["Si", 0.2461, 0.2507, 0.0848], ["Si", 0.9983, 0.5041, 0.083], ["Si", 0.2479, 0.7477, 0.0828], ["Si", 0.5042, 0.9991, 0.0836], ["Si", 0.7507, 0.2464, 0.0848], ["Si", 0.4996, 0.5022, 0.0845], ["Si", 0.7429, 0.7565, 0.0825], ["Si", 0.1256, 0.376, 0.0415], ["Si", 0.3716, 0.1223, 0.0456], ["Si", 0.1217, 0.866, 0.0382], ["Si", 0.3793, 0.628, 0.0409], ["Si", 0.6198, 0.3682, 0.0452], ["Si", 0.8763, 0.1244, 0.0419], ["Si", 0.6255, 0.8841, 0.0359], ["Si", 0.8617, 0.6249, 0.042], ["Si", 0.9741, 0.2736, 0.0016], ["Si", 0.2734, 0.9802, 0.0022], ["Si", 0.9624, 0.7638, 0.9979], ["Si", 0.2791, 0.4747, 0.0017], ["Si", 0.4783, 0.2608, 0.0036], ["Si", 0.7789, 0.9957, 0.993], ["Si", 0.4786, 0.7717, 0.9958], ["Si", 0.7548, 0.4733, 0.0024], ["O", 0.8872, 0.1792, 0.6333], ["In", 0.9022, 0.3677, 0.5046], ["O", 0.2897, 0.7801, 0.4628], ["In", 0.607, 0.5933, 0.9141], ["O", 0.3811, 0.6849, 0.6477], ["O", 0.5812, 0.9495, 0.8879], ["In", 0.4456, 0.0074, 0.8441], ["In", 0.5995, 0.3532, 0.503], ["O", 0.4151, 0.9618, 0.7151], ["O", 0.7511, 0.2947, 0.4658], ["O", 0.0946, 0.0844, 0.7861], ["O", 0.9908, 0.7414, 0.8751], ["O", 0.2348, 0.3118, 0.8147], ["O", 0.3895, 0.3804, 0.4354], ["O", 0.8507, 0.2939, 0.8014], ["O", 0.0598, 0.4713, 0.6751], ["O", 0.0918, 0.7415, 0.6776], ["O", 0.6149, 0.2322, 0.7591], ["O", 0.2239, 0.5167, 0.9562], ["In", 0.2243, 0.3326, 0.6444], ["O", 0.6734, 0.4785, 0.7688], ["O", 0.1398, 0.9651, 0.7019], ["O", 0.6883, 0.8794, 0.7138], ["O", 0.9814, 0.2826, 0.87], ["Si", 0.7728, 0.9861, 0.6936], ["O", 0.9149, 0.4464, 0.6041], ["O", 0.9223, 0.5136, 0.9064], ["O", 0.0421, 0.6481, 0.6057], ["O", 0.0667, 0.0163, 0.9021], ["O", 0.6048, 0.0102, 0.8066], ["In", 0.3427, 0.3297, 0.8678], ["O", 0.2125, 0.0206, 0.5277], ["In", 0.6219, 0.6751, 0.5095], ["In", 0.0496, 0.2588, 0.8095], ["O", 0.5322, 0.1897, 0.965], ["O", 0.1891, 0.1352, 0.623], ["Si", 0.026, 0.3589, 0.7049], ["O", 0.8499, 0.0349, 0.8388], ["O", 0.9677, 0.436, 0.4523], ["O", 0.5814, 0.3725, 0.6979], ["O", 0.2462, 0.7771, 0.7421], ["O", 0.2182, 0.2263, 0.9048], ["O", 0.3612, 0.6559, 0.8046], ["In", 0.9347, 0.98, 0.7806], ["O", 0.6407, 0.4943, 0.8595], ["O", 0.5227, 0.7088, 0.9546], ["O", 0.8335, 0.8198, 0.7982], ["In", 0.7608, 0.8313, 0.6081], ["In", 0.9831, 0.7031, 0.8087], ["O", 0.8664, 0.62, 0.7288], ["In", 0.4628, 0.7629, 0.5919], ["O", 0.4249, 0.3394, 0.5344], ["O", 0.8783, 0.8932, 0.4426], ["O", 0.8765, 0.0503, 0.7231], ["O", 0.3385, 0.9154, 0.7991], ["In", 0.9368, 0.6169, 0.6671], ["O", 0.7418, 0.4503, 0.5302], ["In", 0.8621, 0.4556, 0.7634], ["O", 0.2245, 0.2458, 0.4692], ["In", 0.2618, 0.8378, 0.5211], ["In", 0.7944, 0.1659, 0.5768], ["O", 0.0154, 0.8195, 0.7523], ["O", 0.1003, 0.2402, 0.6885], ["In", 0.8183, 0.411, 0.86], ["O", 0.7968, 0.6761, 0.4691], ["O", 0.6271, 0.1313, 0.43], ["In", 0.5042, 0.2527, 0.5943], ["Si", 0.9081, 0.6651, 0.9088], ["O", 0.5472, 0.5281, 0.4693], ["In", 0.2585, 0.0323, 0.7516], ["O", 0.9359, 0.1967, 0.5342], ["O", 0.4748, 0.1927, 0.8651], ["O", 0.0075, 0.2383, 0.9538], ["O", 0.8761, 0.8826, 0.9885], ["O", 0.0498, 0.8405, 0.5263], ["In", 0.7497, 0.2753, 0.6678], ["O", 0.4186, 0.5057, 0.8995], ["In", 0.279, 0.3641, 0.7556], ["In", 0.7075, 0.1662, 0.8145], ["O", 0.2697, 0.7097, 0.9079], ["O", 0.1123, 0.6304, 0.437], ["O", 0.0398, 0.0666, 0.4544], ["In", 0.5292, 0.5693, 0.8118], ["Si", 0.1208, 0.8225, 0.7181], ["O", 0.4744, 0.8396, 0.5338], ["In", 0.2038, 0.7382, 0.6248], ["O", 0.4028, 0.4051, 0.6206], ["O", 0.55, 0.654, 0.7139], ["Si", 0.2009, 0.0812, 0.9136], ["O", 0.8758, 0.3453, 0.7084], ["In", 0.022, 0.0772, 0.6637], ["O", 0.924, 0.5295, 0.8181], ["In", 0.0734, 0.3805, 0.9156], ["Si", 0.5827, 0.3744, 0.7494], ["In", 0.4544, 0.5223, 0.6779], ["O", 0.4571, 0.424, 0.7725], ["O", 0.7703, 0.6524, 0.6383], ["O", 0.8724, 0.3817, 0.9967], ["O", 0.3795, 0.3681, 0.9901], ["Si", 0.2859, 0.774, 0.7919], ["O", 0.8577, 0.9317, 0.6551], ["Si", 0.0346, 0.5105, 0.584], ["In", 0.703, 0.871, 0.8435], ["O", 0.4206, 0.1397, 0.6457], ["In", 0.3537, 0.5005, 0.5651], ["O", 0.3033, 0.9131, 0.6162], ["O", 0.2875, 0.9893, 0.8853], ["O", 0.9792, 0.7005, 0.9526], ["O", 0.6235, 0.1831, 0.5409], ["In", 0.502, 0.8201, 0.6874], ["O", 0.7702, 0.0594, 0.9468], ["O", 0.5809, 0.8579, 0.6292], ["O", 0.2241, 0.0544, 0.9623], ["O", 0.5373, 0.5911, 0.5651], ["O", 0.1588, 0.7772, 0.8196], ["O", 0.4616, 0.0441, 0.4759], ["O", 0.0057, 0.5279, 0.5341], ["In", 0.5011, 0.1284, 0.7086], ["O", 0.615, 0.7338, 0.8056], ["O", 0.6605, 0.8521, 0.479], ["O", 0.3739, 0.8778, 0.9872], ["O", 0.7537, 0.9783, 0.564], ["O", 0.6785, 0.3257, 0.6105], ["In", 0.7385, 0.5238, 0.5898], ["O", 0.6939, 0.496, 0.9588], ["O", 0.3921, 0.1062, 0.5717], ["O", 0.1979, 0.4777, 0.8803], ["In", 0.9289, 0.7003, 0.5168], ["In", 0.6053, 0.1277, 0.9123], ["O", 0.7673, 0.7088, 0.9], ["O", 0.7387, 0.2296, 0.8794], ["In", 0.333, 0.1598, 0.5109], ["In", 0.0266, 0.0334, 0.5153], ["O", 0.6752, 0.0986, 0.6806], ["In", 0.1581, 0.8376, 0.8818], ["O", 0.3475, 0.1919, 0.7402], ["O", 0.0682, 0.3814, 0.7534], ["In", 0.9015, 0.1204, 0.8975], ["Si", 0.3204, 0.0631, 0.6153], ["O", 0.7696, 0.7058, 0.5555], ["O", 0.2992, 0.4284, 0.6963], ["In", 0.5977, 0.9888, 0.5227], ["In", 0.7119, 0.7187, 0.7498], ["O", 0.285, 0.6882, 0.5656], ["Si", 0.2829, 0.5654, 0.9103], ["O", 0.1681, 0.438, 0.5897]]}, "structure_after_r2scan": {"lattice_angstrom": [[10.88, 0.0, 0.0], [0.0, 10.88, 0.0], [0.0, 0.0, 32.348]], "sites_fractional": [["Si", 0.9777, 0.9739, 0.418], ["Si", 0.2718, 0.2753, 0.4244], ["Si", 0.0174, 0.5303, 0.419], ["Si", 0.2321, 0.7285, 0.4214], ["Si", 0.5078, 0.0352, 0.4269], ["Si", 0.7299, 0.2302, 0.4182], ["Si", 0.4869, 0.4789, 0.4233], ["Si", 0.7507, 0.8209, 0.4403], ["Si", 0.1236, 0.3761, 0.3807], ["Si", 0.3694, 0.1304, 0.3798], ["Si", 0.131, 0.875, 0.3792], ["Si", 0.3774, 0.6227, 0.3815], ["Si", 0.6259, 0.3768, 0.3785], ["Si", 0.8725, 0.1201, 0.3783], ["Si", 0.617, 0.8765, 0.3841], ["Si", 0.8846, 0.6227, 0.3728], ["Si", 0.9989, 0.2492, 0.3378], ["Si", 0.2513, 0.0014, 0.3371], ["Si", 0.0049, 0.7562, 0.3355], ["Si", 0.2513, 0.4997, 0.3377], ["Si", 0.4995, 0.2504, 0.3367], ["Si", 0.7438, 0.9964, 0.3376], ["Si", 0.4998, 0.7497, 0.3389], ["Si", 0.7484, 0.5005, 0.3362], ["Si", 0.125, 0.125, 0.2943], ["Si", 0.375, 0.375, 0.2943], ["Si", 0.125, 0.625, 0.2943], ["Si", 0.375, 0.875, 0.2943], ["Si", 0.625, 0.125, 0.2943], ["Si", 0.875, 0.375, 0.2943], ["Si", 0.625, 0.625, 0.2943], ["Si", 0.875, 0.875, 0.2943], ["Si", 0.0, 0.0, 0.2522], ["Si", 0.25, 0.25, 0.2522], ["Si", 0.0, 0.5, 0.2522], ["Si", 0.25, 0.75, 0.2522], ["Si", 0.5, 0.0, 0.2522], ["Si", 0.75, 0.25, 0.2522], ["Si", 0.5, 0.5, 0.2522], ["Si", 0.75, 0.75, 0.2522], ["Si", 0.125, 0.375, 0.2102], ["Si", 0.375, 0.125, 0.2102], ["Si", 0.125, 0.875, 0.2102], ["Si", 0.375, 0.625, 0.2102], ["Si", 0.625, 0.375, 0.2102], ["Si", 0.875, 0.125, 0.2102], ["Si", 0.625, 0.875, 0.2102], ["Si", 0.875, 0.625, 0.2102], ["Si", 0.0, 0.25, 0.1682], ["Si", 0.25, 0.0, 0.1682], ["Si", 0.0, 0.75, 0.1682], ["Si", 0.25, 0.5, 0.1682], ["Si", 0.5, 0.25, 0.1682], ["Si", 0.75, 0.0, 0.1682], ["Si", 0.5, 0.75, 0.1682], ["Si", 0.75, 0.5, 0.1682], ["Si", 0.125, 0.125, 0.1261], ["Si", 0.375, 0.375, 0.1261], ["Si", 0.125, 0.625, 0.1261], ["Si", 0.375, 0.875, 0.1261], ["Si", 0.625, 0.125, 0.1261], ["Si", 0.875, 0.375, 0.1261], ["Si", 0.625, 0.625, 0.1261], ["Si", 0.875, 0.875, 0.1261], ["Si", 0.0045, 0.9956, 0.0829], ["Si", 0.2476, 0.2492, 0.0849], ["Si", 0.9993, 0.5027, 0.0831], ["Si", 0.2494, 0.7463, 0.0828], ["Si", 0.5052, 0.9981, 0.0836], ["Si", 0.7507, 0.2462, 0.0849], ["Si", 0.5006, 0.5008, 0.0841], ["Si", 0.7443, 0.7553, 0.0825], ["Si", 0.1263, 0.3743, 0.0414], ["Si", 0.3727, 0.1208, 0.0453], ["Si", 0.123, 0.865, 0.0382], ["Si", 0.3797, 0.6262, 0.0401], ["Si", 0.6211, 0.367, 0.0445], ["Si", 0.8775, 0.1232, 0.0426], ["Si", 0.6264, 0.8824, 0.0357], ["Si", 0.8636, 0.6232, 0.042], ["Si", 0.9757, 0.2702, 0.002], ["Si", 0.2763, 0.9764, 0.0029], ["Si", 0.964, 0.7629, 0.9988], ["Si", 0.2796, 0.4712, 0.0018], ["Si", 0.4792, 0.2589, 0.0036], ["Si", 0.7813, 0.9931, 0.9947], ["Si", 0.4808, 0.7695, 0.9957], ["Si", 0.759, 0.4712, 0.0025], ["O", 0.9043, 0.1706, 0.636], ["In", 0.9166, 0.3489, 0.5042], ["O", 0.2936, 0.7772, 0.4635], ["In", 0.6103, 0.5899, 0.915], ["O", 0.3983, 0.6711, 0.6465], ["O", 0.5924, 0.9437, 0.8884], ["In", 0.4567, 0.9998, 0.8452], ["In", 0.6112, 0.3356, 0.5031], ["O", 0.4308, 0.9463, 0.7135], ["O", 0.7667, 0.2845, 0.4638], ["O", 0.1081, 0.0725, 0.786], ["O", 0.9978, 0.7373, 0.8757], ["O", 0.2479, 0.2951, 0.8156], ["O", 0.3821, 0.3746, 0.434], ["O", 0.8624, 0.2822, 0.8021], ["O", 0.0722, 0.453, 0.6767], ["O", 0.1067, 0.7226, 0.6795], ["O", 0.6256, 0.2184, 0.7607], ["O", 0.2245, 0.5089, 0.9552], ["In", 0.2363, 0.3189, 0.6468], ["O", 0.6844, 0.4644, 0.7701], ["O", 0.1545, 0.9468, 0.7035], ["O", 0.7036, 0.8652, 0.7123], ["O", 0.9903, 0.2784, 0.871], ["Si", 0.7891, 0.9722, 0.6927], ["O", 0.9227, 0.4372, 0.6072], ["O", 0.9301, 0.5108, 0.9066], ["O", 0.0599, 0.6312, 0.6063], ["O", 0.075, 0.013, 0.9016], ["O", 0.6163, 0.9984, 0.8073], ["In", 0.3521, 0.3228, 0.8691], ["O", 0.1803, 0.9835, 0.5307], ["In", 0.6208, 0.6512, 0.511], ["In", 0.0612, 0.2451, 0.8115], ["O", 0.5298, 0.1902, 0.9637], ["O", 0.2041, 0.1171, 0.6263], ["Si", 0.0384, 0.3419, 0.7071], ["O", 0.8623, 0.0266, 0.84], ["O", 0.9444, 0.4907, 0.4608], ["O", 0.593, 0.3576, 0.6993], ["O", 0.2591, 0.7607, 0.7444], ["O", 0.2256, 0.2218, 0.9053], ["O", 0.3728, 0.6447, 0.8076], ["In", 0.9484, 0.9674, 0.7817], ["O", 0.6499, 0.4879, 0.861], ["O", 0.5262, 0.7103, 0.9536], ["O", 0.8447, 0.8096, 0.799], ["In", 0.783, 0.8163, 0.6041], ["In", 0.9946, 0.6929, 0.8104], ["O", 0.874, 0.6039, 0.7278], ["In", 0.4722, 0.755, 0.5888], ["O", 0.4424, 0.3269, 0.5352], ["O", 0.8912, 0.8501, 0.4252], ["O", 0.8927, 0.0323, 0.7232], ["O", 0.3535, 0.9037, 0.7999], ["In", 0.9497, 0.5995, 0.6667], ["O", 0.7547, 0.4368, 0.5292], ["In", 0.8735, 0.4433, 0.7641], ["O", 0.225, 0.2233, 0.4683], ["In", 0.212, 0.7972, 0.5197], ["In", 0.8135, 0.1613, 0.5798], ["O", 0.027, 0.8023, 0.7535], ["O", 0.1143, 0.2232, 0.6916], ["In", 0.827, 0.4038, 0.8612], ["O", 0.7565, 0.6867, 0.464], ["O", 0.615, 0.1398, 0.4307], ["In", 0.5128, 0.2377, 0.5921], ["Si", 0.9138, 0.6619, 0.9095], ["O", 0.5489, 0.5078, 0.4692], ["In", 0.274, 0.0172, 0.7512], ["O", 0.9463, 0.1869, 0.5347], ["O", 0.484, 0.1852, 0.8651], ["O", 0.0107, 0.2325, 0.9542], ["O", 0.8778, 0.8806, 0.9874], ["O", 0.0211, 0.7957, 0.5158], ["In", 0.7624, 0.2657, 0.6685], ["O", 0.4245, 0.4996, 0.9], ["In", 0.2916, 0.3483, 0.7565], ["In", 0.7195, 0.1543, 0.8159], ["O", 0.2756, 0.7031, 0.9076], ["O", 0.1219, 0.6294, 0.4342], ["O", 0.0112, 0.0392, 0.4604], ["In", 0.5416, 0.5583, 0.8125], ["Si", 0.1342, 0.8047, 0.7199], ["O", 0.532, 0.8151, 0.5312], ["In", 0.2196, 0.7225, 0.6265], ["O", 0.4135, 0.3873, 0.622], ["O", 0.5656, 0.6417, 0.7125], ["Si", 0.2092, 0.0766, 0.914], ["O", 0.8886, 0.3289, 0.7106], ["In", 0.0375, 0.0614, 0.6649], ["O", 0.9304, 0.5211, 0.8186], ["In", 0.0812, 0.3768, 0.9174], ["Si", 0.5935, 0.3603, 0.7508], ["In", 0.4689, 0.5075, 0.6769], ["O", 0.4682, 0.4113, 0.7736], ["O", 0.7879, 0.6446, 0.6365], ["O", 0.8758, 0.3792, 0.9951], ["O", 0.3811, 0.3667, 0.9896], ["Si", 0.2984, 0.7628, 0.7941], ["O", 0.8731, 0.9209, 0.6537], ["Si", 0.0459, 0.4923, 0.5859], ["In", 0.7142, 0.859, 0.8448], ["O", 0.4423, 0.1183, 0.6424], ["In", 0.3639, 0.482, 0.5658], ["O", 0.3206, 0.8962, 0.6159], ["O", 0.2958, 0.9848, 0.8855], ["O", 0.9825, 0.699, 0.9532], ["O", 0.6411, 0.1635, 0.5437], ["In", 0.5213, 0.807, 0.684], ["O", 0.7735, 0.0587, 0.9483], ["O", 0.6003, 0.8463, 0.6248], ["O", 0.2278, 0.0505, 0.9626], ["O", 0.5462, 0.5733, 0.5679], ["O", 0.1706, 0.77, 0.8212], ["O", 0.4592, 0.0276, 0.4756], ["O", 0.0204, 0.4998, 0.536], ["In", 0.5155, 0.1141, 0.7074], ["O", 0.6268, 0.7227, 0.8055], ["O", 0.7069, 0.9212, 0.4729], ["O", 0.376, 0.8756, 0.9864], ["O", 0.8143, 0.9676, 0.5606], ["O", 0.6893, 0.3125, 0.6108], ["In", 0.7443, 0.5097, 0.5903], ["O", 0.7011, 0.4942, 0.9583], ["O", 0.3889, 0.0897, 0.5688], ["O", 0.2048, 0.4703, 0.8793], ["In", 0.915, 0.6444, 0.5064], ["In", 0.6121, 0.1228, 0.9137], ["O", 0.7733, 0.7055, 0.8989], ["O", 0.7463, 0.2231, 0.8798], ["In", 0.3083, 0.1104, 0.5099], ["In", 0.9836, 0.9922, 0.5208], ["O", 0.6915, 0.0861, 0.681], ["In", 0.1643, 0.8336, 0.8833], ["O", 0.3608, 0.1777, 0.7384], ["O", 0.0801, 0.3684, 0.7554], ["In", 0.9092, 0.1169, 0.9], ["Si", 0.3329, 0.0462, 0.6148], ["O", 0.7792, 0.6819, 0.5519], ["O", 0.3134, 0.4168, 0.6979], ["In", 0.6156, 0.9834, 0.5227], ["In", 0.7237, 0.7068, 0.7497], ["O", 0.2961, 0.678, 0.5641], ["Si", 0.2876, 0.5585, 0.9097], ["O", 0.1775, 0.4176, 0.5922]]}, "definitions": "The barrier for holes is the channel's valence edge less the insulator's, and that for electrons is the insulator's conduction edge less the channel's. By our own rule, the glass's valence edge passes over one filled level for every 20 anions, which in oxides usually puts it 0.2 to 0.7 eV under the highest, and with nitrogen can put it further. Its conduction edge passes over up to as many empty levels that are spread over fewer than ten atoms.", "notes_on_the_results": {"why_null": "Most of this design's stacks have no gap, so charge can cross their interfaces and pin the line-up. The mean barriers are left null, as are those of each stack with no gap."}, "run_times": ["r²SCAN and HSE06 on the channel's crystal in our DFT code (8 atoms): 26 s on 16 vCPUs (Intel Xeon).", "melt, quench and vibrations of the glass with PET-MAD, 6 runs (117 atoms): 1,659 to 2,165 s each on 4 vCPUs (AMD EPYC).", "r²SCAN relaxation of the glass in our DFT code, 6 runs (117 atoms): 215 to 881 s each on 16 vCPUs (AMD EPYC, Intel Xeon).", "levels of the glass in our DFT code, once with HSE06 and twice with dielectric-dependent PBE0, 6 runs (117 atoms): 331 to 595 s each on 16 vCPUs (AMD EPYC, Intel Xeon).", "melt and quench of the insulator on the channel with PET-MAD, 10 runs (234 atoms): 634 to 1,646 s each on 16 vCPUs (Intel Xeon).", "r²SCAN relaxation of the stack in our DFT code, 10 runs (234 atoms): 131 to 443 s each on 16 vCPUs (AMD EPYC, Intel Xeon)."]}